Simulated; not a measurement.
{"subject": "A step of wet etching: the Ge–Si bond of Ge(OSiH₃)₃–SiH₃, attacked in water by HO₂⁻, as an oxidant, with 3 further water molecules", "context": "The cluster is a free molecule that stands for one site of SiGe under its native oxide, with no lattice to hold it. The etchant is met in the SC-1 clean. Clusters and etchants are crossed systematically, so this needn't be a workable etch, and one step's rate isn't a film's etch rate.", "cluster_smiles": "[SiH3][O][Ge:1]([O][SiH3])([O][SiH3])[SiH3:2]", "etchant_smiles": "[O-:3][OH:4]", "numbered_atoms": "1 is the centre, 2 leaves it, and 3 or an atom like it attacks, and parts from 4. Protons on N, O, S and halogens are free to move, so the names are of the starting forms.", "total_charge": -1, "method": {"search": "A learned potential (OrbMol-v2), with a correction for the solvent that we fitted to DFT, searched at random for the complexes, intermediates and saddles, with protons passing directly or by way of the other molecules. It kept only paths on which the named etchant breaks the named bond, though a water may bind the centre too, and which leave the cluster's other bonds whole. So an attack by another of the molecules, on another bond or on a capping group may be faster. Most of that search ran on a quicker network that we taught to copy the potential, which then refined the lowest. A further search sought only a 1,2-shift, in which the oxidant's O binds one end of the bond, and the other end moves on to it as the oxidant splits. All structures are closed shells, so no path by way of radicals, or of the solid's own electrons and holes, was searched.", "structures_and_vibrations": "B3LYP-D4 in PySCF, in a C-PCM continuum of water with SMD's radii (but at least 2 Å for metals), then converged the lowest candidates, followed each saddle downhill to both its ends by relaxations in short steps, and gave the vibrations, by differences of its forces. Its basis is def2-SVP on H to F, and def2-TZVP on heavier atoms without the main groups' f functions, with diffuse functions on N, chalcogens and halogens. Every structure, vibration and energy here is from DFT or beyond. ", "energies": "Final energies are single points by PySCF, in the def2-TZVPD basis with density fitting, in SMD's continuum of water at 25 °C, with SMD18's radii for Br and I and at least 2 Å for each metal. Elements past Kr have def2's scalar-relativistic core potentials, and there is no other relativity, no spin–orbit coupling and no counterpoise correction. The second continuum is C-PCM, with 1.2 times the van der Waals radii (1.32 Å for H, and at least 2.4 Å for metals) and no surface tensions. The values in a vacuum are on the same structures. There most ions with two or more negative charges don't bind their last electrons, which only the basis holds in. CCSD(T) is a composite estimate of its basis limit in a vacuum, with ωB97M-V's solvation energy added: Hartree–Fock in quadruple zeta, MP2's correlation extrapolated from triple and quadruple zeta (both by PySCF), and Psi4's DLPNO-CCSD(T) less its local MP2 in triple zeta, with its normal cut-offs, but for a tight one on pairs and looser ones on triples. The bases are jun-cc-pV(n+d)Z for H, B to F and Al to Cl, cc-pwCVnZ for the d block, and aug-cc-pwCVnZ less its highest diffuse shell for the heavier p block, with core potentials from Cu on. The d block's outer cores and the heavier p block's d shells are correlated, and other cores are frozen. On 14 small reactions of ours, the local approximation was 0.014 eV (0.6% of their mean size) from canonical CCSD(T) on average, and at most 0.04 eV (3%), and bound every complex a little too weakly.", "charges_and_bond_orders": "Charges, Wiberg's bond orders (both in intrinsic atomic orbitals) and frontier levels are ωB97M-V's in SMD. Atoms are numbered by their lines in that point's own structure, and angles are in degrees.", "free_energies": "A free energy adds to each method's energy the zero-point and thermal terms of a rigid rotor and harmonic oscillator, with Grimme's free-rotor entropy for soft modes, at 1 mol/L. Each state is the lowest arrangement that was found for it, with no symmetry number or entropy of conformers, so values are for one bond. Changes of conformer and of hydrogen bonds, the moves of protons away from an intermediate's centre or within the reactants' and products' complexes, and a metal's uptake of water are all taken to be fast.", "barriers_and_rates": "The barrier is the largest rise in free energy along the path, from the separate reactants, their complex, or any intermediate that is reached before that rise's top. B3LYP-D4, with estimated thermal terms, judges which minima off the path are so reached. But where such a minimum seemed deep enough to raise the barrier, and its way in lay within about 30 kJ/mol of that top, ωB97M-V at 25 °C settles it for all methods. Every method's barrier is along the path that is lowest by ωB97M-V, which needn't be its own lowest. Rates are Eyring's, with no tunnelling or recrossing. The continuum is that of pure water at 25 °C at every temperature, which is a rough stand-in for a hot or concentrated bath, and its own entropy is counted in the energy. Bringing molecules together costs a gas's entropy here, so a barrier from the separate reactants probably grows too fast with temperature, by roughly 15 kJ/mol in 100 K, and these rates give no reliable activation energy."}, "known_errors": "These calculations missed their check against measurements, in every method. On 31 measured rates of molecules in water, ωB97M-V's barriers are 13 kJ/mol (17%) off on average, which is over a hundredfold in rate. It orders 49 of 53 clearly different pairs of molecules' rates rightly, but its differences are about as far off as the measured ones are large. Against 19 etch rates of Si, Ge and their compounds, each taken as one site's barrier, it's 27 kJ/mol (30%) off, and orders only 16 of 21 clear pairs rightly, so it doesn't predict selectivities. Its 22 activation energies are 30 kJ/mol (51%) too low on average. No molecule tested an oxidation, fluoride's attack on Si, or any bond of Si or Ge but Si–O, and nothing tested HfO₂, ZrO₂, a low-k film or any III–V compound but AlN. For bonds of Ge, ωB97M-V rightly makes SiGe slower than Si in TMAH, but with a barrier 40 kJ/mol (46%) too high. That of Ge in H₂O₂ is 57 (83%) too high, which wrongly makes it slower than Si there, though it really etches far faster. In our oxidations by peroxides, ωB97M-V is on average 14 kJ/mol (about 12% of the barrier) above CCSD(T) at 100 highest saddles whose O–O is over 1.7 Å, by up to 49, but on average level with it at 292 shorter ones. So a barrier with a long O–O is probably too high, and its choice between two mechanisms with unlike O–O lengths is unreliable. The products' complex is the lowest oxidised form that was found, which may lie further steps beyond the last saddle. In our own tests, three new searches in place of the one, with an earlier and less thorough way of following them up, moved 102 barriers by 4 kJ/mol (6%) on average, 13 of them by over 10, and by at most 26. Converging and vibrating the structures again in a triple-zeta basis on every atom moved 21 smaller cases' barriers by 1.2 kJ/mol (1.4%) on average, and by at most 4. The forces leave out the grid's response. Adding it, on a finer grid, moved 34 structures' free energies by 0.3 kJ/mol on average (0.4% of a typical barrier), and by at most 3.", "separate_reactants": {"about": "The zero of every level is the cluster alone at 1 mol/L, and the etchant together with its waters at 1 mol/L, each in the continuum. The etchant's waters are arranged as in a further search, for forms with fewer hydrogen bonds, whose softer vibrations lower the free energy. ", "cluster": {"centre": "Ge3", "centre's_charge": 1.32, "centre's_neighbours": [{"atoms": "Ge3–Si4", "group": "SiH₃, which leaves", "length_ang": 2.385, "bond_order": 0.91, "charge": 0.48}, {"atoms": "Ge3–O2", "group": "O(Si)", "length_ang": 1.792, "bond_order": 0.72, "charge": -0.98, "hydrogen_bonds_accepted": 0, "angle_from_the_leaving_atom": 114}, {"atoms": "Ge3–O5", "group": "O(Si)", "length_ang": 1.792, "bond_order": 0.73, "charge": -0.98, "hydrogen_bonds_accepted": 0, "angle_from_the_leaving_atom": 114}, {"atoms": "Ge3–O7", "group": "O(Si)", "length_ang": 1.791, "bond_order": 0.72, "charge": -0.98, "hydrogen_bonds_accepted": 0, "angle_from_the_leaving_atom": 114}], "highest_filled_eV": -10.519, "lowest_empty_eV": 0.756}, "etchant_with_its_waters": {"molecules": "HO₂⁻ + 3 H₂O", "highest_filled_eV": -8.871, "imaginary_modes_counted_as_real_per_cm": ["54i"]}}, "mechanism": "oxidation in several steps", "lowest_path_found": [{"point": "the reactants' complex", "molecules": "GeSi₄H₁₂O₃ + HO₂⁻ + 3 H₂O", "free_energy_at_25_C_kJ_per_mol": {"ωB97M-V": 33.5, "PBE0-D3(BJ)": 38.7, "r²SCAN-D4": 31.6, "LC-ωPBE-D3(BJ)": 39.9, "ωB97M-V in C-PCM": 31.4}, "energy_without_thermal_terms_by_ωB97M-V_kJ_per_mol": -41.6, "centre": "Ge3", "centre's_charge": 1.3, "centre's_neighbours": [{"atoms": "Ge3–Si8", "group": "SiH₃, which leaves", "length_ang": 2.382, "bond_order": 0.9, "charge": 0.49}, {"atoms": "Ge3–O2", "group": "O(Si)", "length_ang": 1.802, "bond_order": 0.71, "charge": -0.95, "hydrogen_bonds_accepted": 1, "angle_from_the_leaving_atom": 115}, {"atoms": "Ge3–O4", "group": "O(Si)", "length_ang": 1.793, "bond_order": 0.72, "charge": -0.95, "hydrogen_bonds_accepted": 1, "angle_from_the_leaving_atom": 121}, {"atoms": "Ge3–O6", "group": "O(Si)", "length_ang": 1.804, "bond_order": 0.7, "charge": -0.98, "hydrogen_bonds_accepted": 0, "angle_from_the_leaving_atom": 112}]}, {"point": "saddle 1", "what": "Between the two ends of its descents, Ge3–O9 forms.", "unstable_mode_per_cm": "23i", "that_mode_mostly_changes": ["Ge3–O9"], "free_energy_at_25_C_kJ_per_mol": {"ωB97M-V": 36.4, "PBE0-D3(BJ)": 40.1, "r²SCAN-D4": 33.3, "LC-ωPBE-D3(BJ)": 41.5, "ωB97M-V in C-PCM": 36.0}, "energy_without_thermal_terms_by_ωB97M-V_kJ_per_mol": -33.7, "centre": "Ge3", "centre's_charge": 1.3, "centre's_neighbours": [{"atoms": "Ge3–Si8", "group": "SiH₃, which leaves", "length_ang": 2.39, "bond_order": 0.91, "charge": 0.47}, {"atoms": "Ge3–O2", "group": "O(Si)", "length_ang": 1.794, "bond_order": 0.72, "charge": -0.96, "hydrogen_bonds_accepted": 1, "angle_from_the_leaving_atom": 114}, {"atoms": "Ge3–O4", "group": "O(Si)", "length_ang": 1.798, "bond_order": 0.71, "charge": -0.97, "hydrogen_bonds_accepted": 0, "angle_from_the_leaving_atom": 112}, {"atoms": "Ge3–O6", "group": "O(Si)", "length_ang": 1.797, "bond_order": 0.71, "charge": -0.95, "hydrogen_bonds_accepted": 1, "angle_from_the_leaving_atom": 122}, {"atoms": "Ge3–O9", "group": "O(O)", "length_ang": 3.274, "bond_order": 0.03, "charge": -0.55, "hydrogen_bonds_accepted": 3, "angle_from_the_leaving_atom": 74}], "other_imaginary_modes_counted_as_real_per_cm": ["8i"]}, {"point": "intermediate 1", "what": "an adduct", "molecules": "GeSi₄H₁₃O₅⁻ + 3 H₂O", "free_energy_at_25_C_kJ_per_mol": {"ωB97M-V": -0.7, "PBE0-D3(BJ)": 7.3, "r²SCAN-D4": -4.3, "LC-ωPBE-D3(BJ)": 7.8, "ωB97M-V in C-PCM": -7.6}, "energy_without_thermal_terms_by_ωB97M-V_kJ_per_mol": -82.3, "centre": "Ge3", "centre's_charge": 1.27, "centre's_neighbours": [{"atoms": "Ge3–Si8", "group": "SiH₃, which leaves", "length_ang": 2.392, "bond_order": 0.9, "charge": 0.42}, {"atoms": "Ge3–O2", "group": "O(Si)", "length_ang": 1.826, "bond_order": 0.65, "charge": -0.96, "hydrogen_bonds_accepted": 1, "angle_from_the_leaving_atom": 121}, {"atoms": "Ge3–O4", "group": "O(Si)", "length_ang": 1.825, "bond_order": 0.67, "charge": -0.96, "hydrogen_bonds_accepted": 1, "angle_from_the_leaving_atom": 129}, {"atoms": "Ge3–O6", "group": "O(Si)", "length_ang": 1.907, "bond_order": 0.53, "charge": -1.01, "hydrogen_bonds_accepted": 0, "angle_from_the_leaving_atom": 93}, {"atoms": "Ge3–O9", "group": "O(O)", "length_ang": 2.025, "bond_order": 0.43, "charge": -0.49, "hydrogen_bonds_accepted": 2, "angle_from_the_leaving_atom": 89}]}, {"point": "saddle 2", "what": "Between the two ends of its descents, Si8–O9 forms and Ge3–O9 breaks.", "unstable_mode_per_cm": "69i", "that_mode_mostly_changes": ["Si8–O9"], "free_energy_at_25_C_kJ_per_mol": {"ωB97M-V": 25.2, "PBE0-D3(BJ)": 32.4, "r²SCAN-D4": 23.0, "LC-ωPBE-D3(BJ)": 34.8, "ωB97M-V in C-PCM": 22.1}, "energy_without_thermal_terms_by_ωB97M-V_kJ_per_mol": -55.7, "centre": "Ge3", "centre's_charge": 1.28, "centre's_neighbours": [{"atoms": "Ge3–Si8", "group": "SiH₃, which leaves", "length_ang": 2.368, "bond_order": 0.89, "charge": 0.5}, {"atoms": "Ge3–O2", "group": "O(Si)", "length_ang": 1.789, "bond_order": 0.72, "charge": -0.96, "hydrogen_bonds_accepted": 0, "angle_from_the_leaving_atom": 119}, {"atoms": "Ge3–O4", "group": "O(Si)", "length_ang": 1.816, "bond_order": 0.68, "charge": -0.98, "hydrogen_bonds_accepted": 0, "angle_from_the_leaving_atom": 116}, {"atoms": "Ge3–O6", "group": "O(Si)", "length_ang": 1.821, "bond_order": 0.67, "charge": -0.95, "hydrogen_bonds_accepted": 2, "angle_from_the_leaving_atom": 117}, {"atoms": "Ge3–O9", "group": "O(O)", "length_ang": 2.679, "bond_order": 0.11, "charge": -0.55, "hydrogen_bonds_accepted": 2, "angle_from_the_leaving_atom": 58}], "other_changing_bonds": [{"atoms": "Si8–O9", "length_ang": 2.456, "bond_order": 0.12}]}, {"point": "intermediate 2", "what": "an intermediate with the bond whole", "molecules": "GeSi₄H₁₃O₅⁻ + 3 H₂O", "free_energy_at_25_C_kJ_per_mol": {"ωB97M-V": 9.9, "PBE0-D3(BJ)": 13.8, "r²SCAN-D4": 7.4, "LC-ωPBE-D3(BJ)": 25.7, "ωB97M-V in C-PCM": 4.2}, "energy_without_thermal_terms_by_ωB97M-V_kJ_per_mol": -79.1, "centre": "Ge3", "centre's_charge": 1.18, "centre's_neighbours": [{"atoms": "Ge3–Si8", "group": "SiH₃(O), which leaves", "length_ang": 2.471, "bond_order": 0.76, "charge": 0.68}, {"atoms": "Ge3–O2", "group": "O(Si)", "length_ang": 1.827, "bond_order": 0.7, "charge": -0.96, "hydrogen_bonds_accepted": 1, "angle_from_the_leaving_atom": 117}, {"atoms": "Ge3–O4", "group": "O(Si)", "length_ang": 1.818, "bond_order": 0.69, "charge": -0.98, "hydrogen_bonds_accepted": 0, "angle_from_the_leaving_atom": 115}, {"atoms": "Ge3–O6", "group": "O(Si)", "length_ang": 1.839, "bond_order": 0.66, "charge": -0.96, "hydrogen_bonds_accepted": 1, "angle_from_the_leaving_atom": 123}]}, {"point": "saddle 3", "what": "Between the two ends of its descents, Ge3–Si8 breaks.", "unstable_mode_per_cm": "56i", "that_mode_mostly_changes": ["Ge3–Si8"], "free_energy_at_25_C_kJ_per_mol": {"ωB97M-V": 1.3, "PBE0-D3(BJ)": 8.4, "r²SCAN-D4": -4.7, "LC-ωPBE-D3(BJ)": 22.7, "ωB97M-V in C-PCM": -7.4}, "energy_without_thermal_terms_by_ωB97M-V_kJ_per_mol": -82.3, "note": "By ωB97M-V, with the thermal terms, it lies under a neighbouring minimum, and so is no barrier from that side.", "centre": "Ge3", "centre's_charge": 1.12, "centre's_neighbours": [{"atoms": "Ge3–Si8", "group": "SiH₃(O), which leaves", "length_ang": 2.548, "bond_order": 0.64, "charge": 0.69}, {"atoms": "Ge3–O2", "group": "O(Si)", "length_ang": 1.847, "bond_order": 0.66, "charge": -0.99, "hydrogen_bonds_accepted": 0, "angle_from_the_leaving_atom": 119}, {"atoms": "Ge3–O4", "group": "O(Si)", "length_ang": 1.838, "bond_order": 0.68, "charge": -0.98, "hydrogen_bonds_accepted": 0, "angle_from_the_leaving_atom": 126}, {"atoms": "Ge3–O6", "group": "O(Si)", "length_ang": 1.851, "bond_order": 0.66, "charge": -1.0, "hydrogen_bonds_accepted": 0, "angle_from_the_leaving_atom": 112}], "other_changing_bonds": [{"atoms": "Si8–O9", "length_ang": 1.807, "bond_order": 0.5}]}, {"point": "intermediate 3", "what": "an intermediate with the bond broken and nothing in its place", "molecules": "GeSi₃H₉O₃⁻ + SiH₄O₂ + 3 H₂O", "free_energy_at_25_C_kJ_per_mol": {"ωB97M-V": -62.7, "PBE0-D3(BJ)": -43.4, "r²SCAN-D4": -54.1, "LC-ωPBE-D3(BJ)": -23.9, "ωB97M-V in C-PCM": -75.0}, "energy_without_thermal_terms_by_ωB97M-V_kJ_per_mol": -147.0, "centre": "Ge3", "centre's_charge": 0.84, "centre's_neighbours": [{"atoms": "Ge3–Si8", "group": "SiH₃(O), which leaves", "length_ang": 3.926, "bond_order": 0, "charge": 1.0}, {"atoms": "Ge3–O2", "group": "O(Si)", "length_ang": 1.916, "bond_order": 0.63, "charge": -0.97, "hydrogen_bonds_accepted": 1, "angle_from_the_leaving_atom": 112}, {"atoms": "Ge3–O4", "group": "O(Si)", "length_ang": 1.907, "bond_order": 0.65, "charge": -0.98, "hydrogen_bonds_accepted": 0, "angle_from_the_leaving_atom": 155}, {"atoms": "Ge3–O6", "group": "O(Si)", "length_ang": 1.937, "bond_order": 0.6, "charge": -0.97, "hydrogen_bonds_accepted": 1, "angle_from_the_leaving_atom": 87}]}, {"point": "saddle 4", "what": "Between the two ends of its descents, Ge3–O9 forms and O9–O10 breaks.", "unstable_mode_per_cm": "433i", "that_mode_mostly_changes": ["O9–O10", "Ge3–O9"], "free_energy_at_25_C_kJ_per_mol": {"ωB97M-V": -11.1, "PBE0-D3(BJ)": -4.3, "r²SCAN-D4": -43.1, "LC-ωPBE-D3(BJ)": 42.3, "ωB97M-V in C-PCM": -20.8}, "energy_without_thermal_terms_by_ωB97M-V_kJ_per_mol": -89.9, "centre": "Ge3", "centre's_charge": 0.91, "centre's_neighbours": [{"atoms": "Ge3–Si8", "group": "SiH₃(O), which leaves", "length_ang": 4.794, "bond_order": 0, "charge": 1.02}, {"atoms": "Ge3–O2", "group": "O(Si)", "length_ang": 1.911, "bond_order": 0.61, "charge": -0.97, "hydrogen_bonds_accepted": 1, "angle_from_the_leaving_atom": 112}, {"atoms": "Ge3–O4", "group": "O(Si)", "length_ang": 1.882, "bond_order": 0.64, "charge": -0.99, "hydrogen_bonds_accepted": 0, "angle_from_the_leaving_atom": 79}, {"atoms": "Ge3–O6", "group": "O(Si)", "length_ang": 1.895, "bond_order": 0.63, "charge": -1.0, "hydrogen_bonds_accepted": 0, "angle_from_the_leaving_atom": 151}, {"atoms": "Ge3–O9", "group": "OH(O)", "length_ang": 2.396, "bond_order": 0.27, "charge": -0.41, "hydrogen_bonds_accepted": 0, "angle_from_the_leaving_atom": 17}], "other_changing_bonds": [{"atoms": "O9–O10", "length_ang": 1.64, "bond_order": 0.8}]}, {"point": "the products' complex", "molecules": "GeSi₄H₁₃O₅⁻ + 3 H₂O", "free_energy_at_25_C_kJ_per_mol": {"ωB97M-V": -462.9, "PBE0-D3(BJ)": -437.2, "r²SCAN-D4": -458.2, "LC-ωPBE-D3(BJ)": -450.8, "ωB97M-V in C-PCM": -471.8}, "energy_without_thermal_terms_by_ωB97M-V_kJ_per_mol": -560.0, "centre": "Ge3", "centre's_charge": 1.71, "centre's_neighbours": [{"atoms": "Ge3–Si8", "group": "SiH₃(O), which leaves", "length_ang": 3.183, "bond_order": 0, "charge": 1.0}, {"atoms": "Ge3–O2", "group": "O(Si)", "length_ang": 1.819, "bond_order": 0.64, "charge": -0.96, "hydrogen_bonds_accepted": 1}, {"atoms": "Ge3–O4", "group": "O(Si)", "length_ang": 1.808, "bond_order": 0.66, "charge": -0.97, "hydrogen_bonds_accepted": 0}, {"atoms": "Ge3–O6", "group": "O(Si)", "length_ang": 1.891, "bond_order": 0.54, "charge": -0.97, "hydrogen_bonds_accepted": 1}, {"atoms": "Ge3–O9", "group": "O(Si)", "length_ang": 1.881, "bond_order": 0.56, "charge": -1.0, "hydrogen_bonds_accepted": 0}, {"atoms": "Ge3–O13", "group": "OH", "length_ang": 1.812, "bond_order": 0.7, "charge": -0.84, "hydrogen_bonds_accepted": 1}]}], "barrier": {"at_25_C_kJ_per_mol": {"ωB97M-V": 65.1, "PBE0-D3(BJ)": 54.9, "r²SCAN-D4": 33.3, "LC-ωPBE-D3(BJ)": 83.3, "ωB97M-V in C-PCM": 63.2}, "range_over_the_methods_kJ_per_mol": 50.0, "that_range_as_percent_of_ωB97M-V's_barrier": 77, "by_ωB97M-V_it_runs": "from intermediate 6, a side well that is reached more easily than that top, to saddle 4", "its_parts_by_ωB97M-V_kJ_per_mol": {"energy_in_a_vacuum": 87.7, "the_continuum": -14.8, "zero_point_energy": -7.8, "thermal_enthalpy": 0.7, "minus_T_times_entropy": -0.7}, "the_same_rise_by_the_structures'_B3LYP-D4_kJ_per_mol": 49.5}, "rates": [{"celsius": 25, "barrier_by_ωB97M-V_kJ_per_mol": 65.1, "log10_of_the_rate_per_second_with_1_mol_per_L_of_etchant": {"ωB97M-V": 1.4, "PBE0-D3(BJ)": 3.2, "r²SCAN-D4": 7.0, "LC-ωPBE-D3(BJ)": -1.8, "ωB97M-V in C-PCM": 1.7}}, {"celsius": 80, "barrier_by_ωB97M-V_kJ_per_mol": 64.7, "log10_of_the_rate_per_second_with_1_mol_per_L_of_etchant": {"ωB97M-V": 3.3, "PBE0-D3(BJ)": 4.8, "r²SCAN-D4": 6.3, "LC-ωPBE-D3(BJ)": 0.6, "ωB97M-V in C-PCM": 3.6}}], "another_path": {"mechanism": "oxidation in several steps", "points": ["the reactants' complex", "saddle 1", "intermediate 1", "saddle 2", "intermediate 2", "saddle 3", "intermediate 3", {"point": "held point 1", "what": "No lower saddle was found for this part, in which Si8–O13 forms. In its place this is the structure relaxed with Si8–O13 held apart, from which DFT falls to the bonded side when it's let go.", "force_left_on_that_bond_eV_per_ang": 0.05, "free_energy_at_25_C_kJ_per_mol": {"ωB97M-V": -53.5, "PBE0-D3(BJ)": -29.7, "r²SCAN-D4": -39.3, "LC-ωPBE-D3(BJ)": -15.0, "ωB97M-V in C-PCM": -60.7}, "energy_without_thermal_terms_by_ωB97M-V_kJ_per_mol": -131.9, "centre": "Ge3", "centre's_charge": 0.83, "centre's_neighbours": [{"atoms": "Ge3–Si8", "group": "SiH₃(O), which leaves", "length_ang": 4.359, "bond_order": 0, "charge": 1.0}, {"atoms": "Ge3–O2", "group": "O(Si)", "length_ang": 1.928, "bond_order": 0.62, "charge": -0.97, "hydrogen_bonds_accepted": 1, "angle_from_the_leaving_atom": 65}, {"atoms": "Ge3–O4", "group": "O(Si)", "length_ang": 1.905, "bond_order": 0.65, "charge": -0.99, "hydrogen_bonds_accepted": 0, "angle_from_the_leaving_atom": 158}, {"atoms": "Ge3–O6", "group": "O(Si)", "length_ang": 1.937, "bond_order": 0.61, "charge": -0.97, "hydrogen_bonds_accepted": 1, "angle_from_the_leaving_atom": 78}], "other_changing_bonds": [{"atoms": "Si8–O13", "length_ang": 3.368, "bond_order": 0.03}]}, {"point": "intermediate 4", "what": "an intermediate with the bond broken and nothing in its place", "molecules": "GeSi₃H₉O₃⁻ + SiH₆O₃ + 2 H₂O", "free_energy_at_25_C_kJ_per_mol": {"ωB97M-V": -54.2, "PBE0-D3(BJ)": -29.7, "r²SCAN-D4": -39.3, "LC-ωPBE-D3(BJ)": -15.4, "ωB97M-V in C-PCM": -63.2}, "energy_without_thermal_terms_by_ωB97M-V_kJ_per_mol": -143.5, "centre": "Ge3", "centre's_charge": 0.83, "centre's_neighbours": [{"atoms": "Ge3–Si8", "group": "SiH₃(O)(O), which leaves", "length_ang": 4.16, "bond_order": 0, "charge": 0.99}, {"atoms": "Ge3–O2", "group": "O(Si)", "length_ang": 1.925, "bond_order": 0.63, "charge": -0.97, "hydrogen_bonds_accepted": 1, "angle_from_the_leaving_atom": 69}, {"atoms": "Ge3–O4", "group": "O(Si)", "length_ang": 1.902, "bond_order": 0.66, "charge": -0.99, "hydrogen_bonds_accepted": 0, "angle_from_the_leaving_atom": 152}, {"atoms": "Ge3–O6", "group": "O(Si)", "length_ang": 1.954, "bond_order": 0.59, "charge": -0.97, "hydrogen_bonds_accepted": 1, "angle_from_the_leaving_atom": 67}]}, {"point": "saddle 5", "what": "Between the two ends of its descents, H26 moves from O12 to O6 and H31 moves from O13 to O12.", "unstable_mode_per_cm": "559i", "that_mode_mostly_changes": ["O6–H26", "O12–H26"], "free_energy_at_25_C_kJ_per_mol": {"ωB97M-V": -29.5, "PBE0-D3(BJ)": -12.9, "r²SCAN-D4": -24.0, "LC-ωPBE-D3(BJ)": 2.7, "ωB97M-V in C-PCM": -34.3}, "energy_without_thermal_terms_by_ωB97M-V_kJ_per_mol": -103.1, "note": "By ωB97M-V, with the thermal terms, it lies under a neighbouring minimum, and so is no barrier from that side.", "centre": "Ge3", "centre's_charge": 0.87, "centre's_neighbours": [{"atoms": "Ge3–Si8", "group": "SiH₃(O)(O), which leaves", "length_ang": 4.464, "bond_order": 0, "charge": 1.01}, {"atoms": "Ge3–O2", "group": "O(Si)", "length_ang": 1.898, "bond_order": 0.66, "charge": -0.96, "hydrogen_bonds_accepted": 1, "angle_from_the_leaving_atom": 56}, {"atoms": "Ge3–O4", "group": "O(Si)", "length_ang": 1.887, "bond_order": 0.68, "charge": -0.98, "hydrogen_bonds_accepted": 0, "angle_from_the_leaving_atom": 151}, {"atoms": "Ge3–O6", "group": "OH(Si)", "length_ang": 2.037, "bond_order": 0.49, "charge": -0.89, "hydrogen_bonds_accepted": 0, "angle_from_the_leaving_atom": 86}], "other_changing_bonds": [{"atoms": "O6–H26", "length_ang": 1.2, "bond_order": 0.42}, {"atoms": "O12–H26", "length_ang": 1.209, "bond_order": 0.41}, {"atoms": "O12–H31", "length_ang": 1.05, "bond_order": 0.61}, {"atoms": "O13–H31", "length_ang": 1.451, "bond_order": 0.23}]}, {"point": "intermediate 5", "what": "an intermediate with the bond broken and nothing in its place", "molecules": "GeSi₃H₁₀O₃ + SiH₅O₃⁻ + 2 H₂O", "free_energy_at_25_C_kJ_per_mol": {"ωB97M-V": -28.5, "PBE0-D3(BJ)": -7.6, "r²SCAN-D4": -15.8, "LC-ωPBE-D3(BJ)": 7.1, "ωB97M-V in C-PCM": -34.4}, "energy_without_thermal_terms_by_ωB97M-V_kJ_per_mol": -106.5, "centre": "Ge3", "centre's_charge": 0.9, "centre's_neighbours": [{"atoms": "Ge3–Si8", "group": "SiH₃(O)(O), which leaves", "length_ang": 4.468, "bond_order": 0, "charge": 1.02}, {"atoms": "Ge3–O2", "group": "O(Si)", "length_ang": 1.885, "bond_order": 0.68, "charge": -0.96, "hydrogen_bonds_accepted": 1, "angle_from_the_leaving_atom": 56}, {"atoms": "Ge3–O4", "group": "O(Si)", "length_ang": 1.877, "bond_order": 0.69, "charge": -0.98, "hydrogen_bonds_accepted": 0, "angle_from_the_leaving_atom": 151}, {"atoms": "Ge3–O6", "group": "OH(Si)", "length_ang": 2.113, "bond_order": 0.41, "charge": -0.84, "hydrogen_bonds_accepted": 0, "angle_from_the_leaving_atom": 87}]}, {"point": "saddle 6", "what": "Between the two ends of its descents, Si8–O10 breaks, H27 moves from O11 to O10 and H30 moves from O6 to O11.", "unstable_mode_per_cm": "634i", "that_mode_mostly_changes": ["O6–H30", "O11–H30"], "free_energy_at_25_C_kJ_per_mol": {"ωB97M-V": -23.3, "PBE0-D3(BJ)": -6.5, "r²SCAN-D4": -19.1, "LC-ωPBE-D3(BJ)": 8.6, "ωB97M-V in C-PCM": -26.6}, "energy_without_thermal_terms_by_ωB97M-V_kJ_per_mol": -98.3, "centre": "Ge3", "centre's_charge": 0.86, "centre's_neighbours": [{"atoms": "Ge3–Si8", "group": "SiH₃(O)(O), which leaves", "length_ang": 3.986, "bond_order": 0, "charge": 1.01}, {"atoms": "Ge3–O2", "group": "O(Si)", "length_ang": 1.883, "bond_order": 0.68, "charge": -0.98, "hydrogen_bonds_accepted": 0, "angle_from_the_leaving_atom": 144}, {"atoms": "Ge3–O4", "group": "O(Si)", "length_ang": 1.905, "bond_order": 0.66, "charge": -0.97, "hydrogen_bonds_accepted": 1, "angle_from_the_leaving_atom": 66}, {"atoms": "Ge3–O6", "group": "O(Si)", "length_ang": 2.046, "bond_order": 0.49, "charge": -0.89, "hydrogen_bonds_accepted": 1, "angle_from_the_leaving_atom": 62}], "other_changing_bonds": [{"atoms": "O6–H30", "length_ang": 1.23, "bond_order": 0.39}, {"atoms": "Si8–O10", "length_ang": 1.969, "bond_order": 0.38}, {"atoms": "O10–H27", "length_ang": 1.453, "bond_order": 0.23}, {"atoms": "O11–H27", "length_ang": 1.057, "bond_order": 0.6}, {"atoms": "O11–H30", "length_ang": 1.188, "bond_order": 0.44}]}, {"point": "intermediate 6", "what": "an intermediate with the bond broken and nothing in its place", "molecules": "GeSi₃H₉O₃⁻ + SiH₄O + H₂O₂ + 2 H₂O", "free_energy_at_25_C_kJ_per_mol": {"ωB97M-V": -76.1, "PBE0-D3(BJ)": -59.2, "r²SCAN-D4": -67.1, "LC-ωPBE-D3(BJ)": -41.1, "ωB97M-V in C-PCM": -84.1}, "energy_without_thermal_terms_by_ωB97M-V_kJ_per_mol": -162.8, "centre": "Ge3", "centre's_charge": 0.84, "centre's_neighbours": [{"atoms": "Ge3–Si8", "group": "SiH₃(O), which leaves", "length_ang": 4.889, "bond_order": 0, "charge": 1.03}, {"atoms": "Ge3–O2", "group": "O(Si)", "length_ang": 1.896, "bond_order": 0.65, "charge": -0.98, "hydrogen_bonds_accepted": 0, "angle_from_the_leaving_atom": 104}, {"atoms": "Ge3–O4", "group": "O(Si)", "length_ang": 1.919, "bond_order": 0.63, "charge": -0.97, "hydrogen_bonds_accepted": 1, "angle_from_the_leaving_atom": 55}, {"atoms": "Ge3–O6", "group": "O(Si)", "length_ang": 1.944, "bond_order": 0.6, "charge": -0.96, "hydrogen_bonds_accepted": 1, "angle_from_the_leaving_atom": 42}], "imaginary_modes_counted_as_real_per_cm": ["18i"]}, {"point": "saddle 7", "what": "Between the two ends of its descents, Ge3–O10 forms and O9–O10 breaks.", "unstable_mode_per_cm": "476i", "that_mode_mostly_changes": ["O9–O10", "Ge3–O10"], "free_energy_at_25_C_kJ_per_mol": {"ωB97M-V": -0.3, "PBE0-D3(BJ)": 3.7, "r²SCAN-D4": -38.2, "LC-ωPBE-D3(BJ)": 51.0, "ωB97M-V in C-PCM": -5.7}, "energy_without_thermal_terms_by_ωB97M-V_kJ_per_mol": -74.3, "centre": "Ge3", "centre's_charge": 0.94, "centre's_neighbours": [{"atoms": "Ge3–Si8", "group": "SiH₃(O), which leaves", "length_ang": 4.52, "bond_order": 0, "charge": 1.03}, {"atoms": "Ge3–O2", "group": "O(Si)", "length_ang": 1.897, "bond_order": 0.61, "charge": -0.97, "hydrogen_bonds_accepted": 1, "angle_from_the_leaving_atom": 96}, {"atoms": "Ge3–O4", "group": "O(Si)", "length_ang": 1.874, "bond_order": 0.64, "charge": -0.99, "hydrogen_bonds_accepted": 0, "angle_from_the_leaving_atom": 38}, {"atoms": "Ge3–O6", "group": "O(Si)", "length_ang": 1.894, "bond_order": 0.62, "charge": -0.96, "hydrogen_bonds_accepted": 1, "angle_from_the_leaving_atom": 55}, {"atoms": "Ge3–O10", "group": "OH(O)", "length_ang": 2.328, "bond_order": 0.31, "charge": -0.42, "hydrogen_bonds_accepted": 0, "angle_from_the_leaving_atom": 149}], "other_changing_bonds": [{"atoms": "O9–O10", "length_ang": 1.666, "bond_order": 0.77}]}, "the products' complex"], "barrier_at_25_C_kJ_per_mol": {"ωB97M-V": 75.9, "PBE0-D3(BJ)": 62.9, "r²SCAN-D4": 38.3, "LC-ωPBE-D3(BJ)": 92.0, "ωB97M-V in C-PCM": 78.4}}, "net_reaction": {"about": "That bond's reaction with the neutral reagent, between separate molecules in the continuum with no explicit water, each at 1 mol/L but for water, which is pure. The path's own products may differ from these, as by taking up water. Against eight measured equilibria, ωB97M-V's net reactions are 28 kJ/mol (109%) too favourable for the four in which HF replaces a borate's OH, and 6 (47%) off on average for the rest.", "smiles": "OO + [SiH3][O][Ge]([SiH3])([O][SiH3])[O][SiH3] >> O + [SiH3][O][Ge]([O][SiH3])([O][SiH3])[O][SiH3]", "free_energy_at_25_C_kJ_per_mol": {"ωB97M-V": -431.9, "PBE0-D3(BJ)": -413.7, "r²SCAN-D4": -426.0, "LC-ωPBE-D3(BJ)": -429.0, "CCSD(T)": -442.5, "ωB97M-V in C-PCM": -435.2}, "energy_without_thermal_terms_by_ωB97M-V_kJ_per_mol": -444.8}, "other_saddles_or_held_points": {"about": "These are the structures' own B3LYP-D4 energies, with no thermal terms, above the reactants' complex. None is on the paths above.", "list": [{"between": ["the products' complex", "intermediate 3"], "is_a_saddle": true, "energy_kJ_per_mol": -15.2, "changing_bonds_ang": ["Ge–O 2.51", "O–O 1.62"]}, {"between": ["the products' complex", "an adduct"], "is_a_saddle": false, "energy_kJ_per_mol": 6.2, "changing_bonds_ang": ["Si–O 3.37"]}, {"between": ["the products' complex", "intermediate 1"], "is_a_saddle": true, "energy_kJ_per_mol": 6.6, "changing_bonds_ang": ["Ge–Si 2.44", "Ge–O 2.07", "Si–O 2.14", "O–O 1.50"]}, {"between": ["the reactants' complex", "intermediate 2"], "is_a_saddle": false, "energy_kJ_per_mol": 8.9, "changing_bonds_ang": ["Ge–O 3.86"]}, {"between": ["intermediate 3", "intermediate 1"], "is_a_saddle": true, "energy_kJ_per_mol": 9.3, "changing_bonds_ang": ["Ge–Si 2.36", "Ge–O 2.47", "Si–O 2.37"]}, {"between": ["the reactants' complex", "intermediate 6"], "is_a_saddle": true, "energy_kJ_per_mol": 10.7, "changing_bonds_ang": ["Ge–Si 2.40", "Si–O 2.15", "O–H 1.42", "O–H 1.07"]}]}, "starts_in_the_search": 12469, "doubts": ["Some of these results are doubtful; see the notes after them."], "series": ["Ge–SiH₃, with SiH₃ or OSiH₃ on the centre, in which what changes is the number of OSiH₃ groups on the centre", "Ge(OSiH₃)₃–SiH₃ with each etchant"], "structures_ang": {"the separate cluster": ["Si 1.495 2.131 0.821", "O 0.107 1.629 0.078", "Ge -0.365 0.129 -0.781", "Si -1.380 0.503 -2.906", "O 1.141 -0.840 -0.841", "Si 1.688 -2.149 0.005", "O -1.405 -0.743 0.388", "Si -1.867 -0.461 1.949", "H 1.177 3.388 1.539", "H 1.975 1.112 1.787", "H 2.562 2.386 -0.178", "H -0.365 1.160 -3.760", "H -1.772 -0.821 -3.437", "H -2.553 1.374 -2.676", "H 0.929 -3.369 -0.365", "H 3.117 -2.330 -0.344", "H 1.557 -1.927 1.466", "H -2.783 0.704 2.022", "H -0.687 -0.199 2.810", "H -2.570 -1.675 2.423"], "the reactants' complex": ["Si 0.769 2.634 1.404", "O -0.135 1.527 0.558", "Ge 0.152 0.867 -1.094", "O 0.975 -0.702 -0.813", "Si 0.803 -2.239 -1.391", "O 1.552 1.877 -1.622", "Si 3.137 1.511 -1.889", "Si -1.698 1.049 -2.582", "O -1.483 -1.178 2.000", "O -1.846 0.199 2.346", "O -2.842 -2.666 3.672", "O -2.126 -0.958 -0.506", "O 1.162 -1.151 2.110", "H 0.700 3.968 0.761", "H 2.185 2.210 1.498", "H 0.177 2.705 2.759", "H 0.006 -2.242 -2.642", "H 0.153 -3.109 -0.385", "H 2.162 -2.761 -1.675", "H 3.798 2.750 -2.362", "H 3.273 0.456 -2.925", "H 3.803 1.046 -0.646", "H -1.914 -0.246 -3.256", "H -1.299 2.076 -3.578", "H -2.868 1.521 -1.816", "H -1.313 0.713 1.701", "H -2.283 -2.758 4.458", "H -2.308 -2.083 3.041", "H -1.887 -1.143 0.462", "H -2.327 -1.820 -0.896", "H 0.156 -1.184 2.107", "H 1.367 -0.871 1.202"], "saddle 1": ["Si -3.248 1.045 -0.732", "O -1.624 0.795 -0.934", "Ge -0.559 -0.533 -0.370", "O -1.688 -1.931 -0.290", "Si -1.879 -3.446 -0.897", "O -0.366 -0.201 1.386", "Si -0.725 -1.141 2.702", "Si 1.313 -0.958 -1.793", "O 1.622 1.820 0.280", "O 0.891 2.261 1.469", "O 2.869 -0.329 1.137", "O 0.253 2.809 -1.741", "O 3.740 3.376 0.259", "H -3.646 0.784 0.673", "H -4.029 0.159 -1.630", "H -3.515 2.460 -1.077", "H -3.120 -3.504 -1.707", "H -0.720 -3.808 -1.755", "H -1.979 -4.413 0.223", "H -2.191 -1.240 2.899", "H -0.160 -2.503 2.546", "H -0.113 -0.473 3.874", "H 2.216 0.203 -1.862", "H 0.684 -1.229 -3.108", "H 1.969 -2.177 -1.278", "H 0.325 1.476 1.632", "H 3.746 -0.307 0.728", "H 2.407 0.500 0.797", "H -0.535 2.239 -1.687", "H 0.808 2.462 -0.976", "H 2.929 2.776 0.282", "H 4.322 3.030 0.951"], "intermediate 1": ["Si -1.884 1.660 1.218", "O -0.758 0.466 1.147", "Ge 0.089 -0.434 -0.197", "O -0.791 -0.169 -1.774", "Si -2.052 -1.007 -2.423", "O -0.920 -2.020 0.125", "Si -1.977 -2.358 1.321", "Si 2.174 -1.545 0.179", "O 1.102 1.234 -0.733", "O 0.232 2.253 -1.296", "O 2.681 0.590 -2.858", "O 1.291 0.714 3.105", "O 2.511 2.419 1.240", "H -2.750 1.399 2.395", "H -1.247 2.989 1.396", "H -2.728 1.683 -0.003", "H -1.673 -2.391 -2.800", "H -3.232 -1.051 -1.526", "H -2.435 -0.275 -3.658", "H -3.155 -1.448 1.330", "H -2.482 -3.744 1.121", "H -1.349 -2.294 2.670", "H 2.371 -2.501 -0.939", "H 2.052 -2.294 1.453", "H 3.316 -0.606 0.247", "H -0.355 1.695 -1.853", "H 1.814 1.324 2.538", "H 2.085 0.089 -3.434", "H 2.011 2.012 0.482", "H 0.499 0.543 2.558", "H 2.118 0.842 -2.083", "H 3.443 2.228 1.053"], "saddle 2": ["Si 0.885 -2.540 -0.821", "O 0.684 -1.379 0.321", "Ge 0.883 0.385 0.544", "O 1.980 0.414 1.991", "Si 2.559 -0.788 2.955", "O -0.678 0.857 1.353", "Si -0.904 1.529 2.854", "Si 1.575 1.716 -1.287", "O -0.687 0.807 -1.586", "O -1.698 1.732 -1.088", "O -2.375 -1.175 -1.947", "O -0.827 1.278 -4.209", "O -2.669 -1.221 0.817", "H -0.273 -3.466 -0.774", "H 2.125 -3.306 -0.542", "H 0.984 -1.945 -2.177", "H 3.456 -1.699 2.198", "H 3.332 -0.148 4.048", "H 1.460 -1.592 3.547", "H -2.339 1.886 2.940", "H -0.075 2.748 3.017", "H -0.570 0.562 3.927", "H 1.737 0.884 -2.497", "H 2.961 2.150 -0.918", "H 0.789 2.960 -1.408", "H -1.680 0.909 -4.480", "H -1.958 -1.907 -2.423", "H -1.667 -0.463 -1.864", "H -0.777 1.098 -3.226", "H -1.633 1.580 -0.123", "H -2.615 -1.312 -0.161", "H -1.986 -0.554 1.017"], "intermediate 2": ["Si 1.517 0.690 2.301", "O 0.383 -0.209 1.507", "Ge -0.782 0.180 0.154", "O -1.729 1.530 0.919", "Si -3.261 2.115 0.843", "O 0.312 1.209 -0.908", "Si 0.361 2.850 -1.102", "Si -2.149 -1.688 -0.708", "O 0.050 -2.199 -2.303", "O -0.626 -2.643 -1.098", "O 2.197 -0.579 -1.695", "O 3.464 -2.057 0.322", "O 0.937 -2.953 1.163", "H 2.546 1.209 1.367", "H 0.887 1.841 2.995", "H 2.162 -0.194 3.301", "H -3.788 2.085 -0.545", "H -3.230 3.525 1.310", "H -4.177 1.343 1.720", "H -0.951 3.377 -1.550", "H 0.745 3.529 0.161", "H 1.384 3.132 -2.137", "H -2.431 -2.829 0.221", "H -3.323 -0.819 -0.207", "H -2.551 -1.645 -2.143", "H 0.446 -2.977 0.308", "H 1.625 0.186 -1.447", "H 2.635 -0.327 -2.522", "H 0.836 -1.689 -1.980", "H 3.129 -1.476 -0.393", "H 0.740 -2.047 1.480", "H 2.641 -2.470 0.666"], "saddle 3": ["Si -0.902 -2.398 -0.145", "O -0.374 -0.903 -0.546", "Ge 1.267 -0.087 -0.318", "O 1.433 0.678 -1.981", "Si 1.030 2.141 -2.596", "O 2.345 -1.555 -0.648", "Si 2.793 -2.292 -2.039", "Si 1.823 1.011 1.914", "O 0.175 1.726 1.716", "O -0.145 2.061 0.342", "O -3.852 -0.241 1.431", "O -1.613 -0.046 2.948", "O -2.718 1.638 -0.177", "H -2.386 -2.415 -0.227", "H -0.374 -3.442 -1.064", "H -0.502 -2.768 1.241", "H -0.437 2.378 -2.569", "H 1.699 3.257 -1.877", "H 1.477 2.171 -4.013", "H 1.660 -2.435 -2.992", "H 3.297 -3.651 -1.707", "H 3.882 -1.551 -2.730", "H 2.774 -0.156 2.120", "H 2.734 2.097 1.460", "H 1.490 1.189 3.378", "H -1.120 1.844 0.257", "H -3.052 -0.271 2.016", "H -3.873 -1.102 0.986", "H -1.013 0.578 2.475", "H -1.108 -0.871 3.022", "H -3.190 0.958 0.370", "H -3.219 2.458 -0.049"], "intermediate 3": ["Si -0.148 -0.504 2.893", "O -0.597 -0.895 1.367", "Ge -1.380 0.155 -0.031", "O -2.190 1.370 1.195", "Si -3.439 2.411 1.147", "O 0.180 1.284 -0.240", "Si 0.332 2.881 0.088", "Si -0.514 -1.287 -3.578", "O 1.900 -1.543 -2.858", "O 0.569 -2.009 -2.497", "O 2.986 -2.088 0.948", "O 2.461 -0.028 -0.826", "O 0.547 -3.033 0.148", "H -1.314 -0.401 3.812", "H 0.600 0.778 2.959", "H 0.740 -1.580 3.410", "H -3.968 2.586 -0.236", "H -3.024 3.751 1.646", "H -4.566 1.943 2.002", "H 1.576 3.375 -0.562", "H -0.809 3.671 -0.453", "H 0.435 3.176 1.541", "H -0.144 -1.674 -4.958", "H -0.483 0.184 -3.433", "H -1.817 -1.863 -3.186", "H 1.620 0.433 -0.568", "H 2.130 -2.529 0.708", "H 2.919 -1.913 1.899", "H 2.660 -0.666 -0.101", "H 2.127 -0.940 -2.067", "H 0.075 -2.301 0.621", "H 0.537 -2.745 -0.788"], "saddle 4": ["Si 3.094 0.467 -0.278", "O 1.611 0.699 0.380", "Ge 0.011 1.449 -0.348", "O -0.034 0.381 -1.897", "Si -0.055 -1.230 -2.138", "O 0.859 2.888 -1.244", "Si 1.308 3.073 -2.803", "Si -3.831 -1.282 0.523", "O -1.587 0.002 0.697", "O -2.324 -1.362 1.232", "O -0.078 -2.804 1.836", "O -1.157 0.846 3.200", "O 1.167 -0.488 2.802", "H 3.027 -0.264 -1.571", "H 3.905 -0.342 0.671", "H 3.808 1.749 -0.520", "H -1.443 -1.747 -2.293", "H 0.582 -1.983 -1.023", "H 0.688 -1.554 -3.386", "H 2.333 2.082 -3.231", "H 1.904 4.429 -2.961", "H 0.162 2.975 -3.748", "H -4.593 -0.117 1.034", "H -3.735 -1.202 -0.953", "H -4.498 -2.547 0.924", "H -0.265 0.405 3.184", "H 0.368 -2.984 0.994", "H -0.922 -2.364 1.577", "H -0.970 1.795 3.266", "H 1.370 -0.041 1.943", "H 0.781 -1.351 2.525", "H -1.485 0.419 1.607"], "the products' complex": ["Si 1.391 -1.934 -0.830", "O 1.121 -0.350 -0.459", "Ge -0.451 0.500 -0.116", "O -1.819 0.333 -1.287", "Si -2.302 1.320 -2.512", "O -1.092 -1.038 0.779", "Si -2.502 -1.832 0.499", "Si 1.459 2.197 -2.013", "O 0.183 2.030 -1.007", "O 0.251 -1.958 2.959", "O 1.074 0.647 3.420", "O 3.046 0.639 1.419", "O -0.673 1.461 1.404", "H 2.655 -1.984 -1.605", "H 1.552 -2.769 0.385", "H 0.291 -2.488 -1.657", "H -3.518 0.693 -3.091", "H -1.285 1.436 -3.585", "H -2.657 2.679 -2.033", "H -3.695 -0.958 0.642", "H -2.547 -2.490 -0.831", "H -2.597 -2.900 1.531", "H 1.320 3.509 -2.702", "H 2.761 2.204 -1.294", "H 1.519 1.143 -3.060", "H -0.218 -1.646 2.143", "H 0.868 -0.317 3.400", "H 0.426 1.011 2.775", "H 2.437 0.661 2.192", "H 2.462 0.353 0.688", "H 0.960 -2.532 2.631", "H -0.422 2.380 1.216"], "held point 1": ["Si -1.006 -0.835 -1.194", "O 0.419 -0.081 -0.911", "Ge 0.795 1.717 -0.326", "O 0.464 2.539 -2.012", "Si 0.196 2.139 -3.566", "O -1.014 2.029 0.291", "Si -2.188 2.975 -0.350", "Si 0.407 -1.194 2.895", "O 2.714 -1.953 2.173", "O 1.379 -2.497 2.395", "O 2.505 -1.766 -0.455", "O 1.037 -4.114 0.103", "O -1.482 1.594 2.976", "H -1.898 -0.041 -2.079", "H -1.748 -1.129 0.062", "H -0.728 -2.131 -1.870", "H 0.605 0.742 -3.879", "H 0.968 3.045 -4.463", "H -1.242 2.274 -3.932", "H -3.314 3.035 0.622", "H -1.727 4.369 -0.591", "H -2.729 2.447 -1.629", "H 0.511 -0.136 1.883", "H -0.934 -1.811 2.975", "H 0.869 -0.713 4.217", "H 1.522 -4.946 0.212", "H 2.072 -2.643 -0.524", "H 1.775 -1.119 -0.639", "H 1.072 -3.685 0.983", "H -1.268 1.721 2.020", "H -0.738 1.997 3.445", "H 2.708 -1.828 1.169"], "intermediate 4": ["Si -0.833 -0.854 -1.437", "O 0.563 -0.073 -1.086", "Ge 0.882 1.725 -0.478", "O 0.310 2.587 -2.074", "Si -0.003 2.286 -3.641", "O -0.888 1.917 0.328", "Si -2.157 2.818 -0.192", "Si 0.287 -0.828 2.753", "O 2.577 -2.070 2.463", "O 1.152 -2.344 2.553", "O 2.547 -1.841 -0.256", "O 0.803 -3.976 0.353", "O -0.968 1.021 2.821", "H -1.743 -0.026 -2.270", "H -1.576 -1.256 -0.214", "H -0.511 -2.090 -2.200", "H 0.443 0.930 -4.064", "H 0.700 3.278 -4.503", "H -1.458 2.393 -3.938", "H -3.191 2.799 0.880", "H -1.787 4.237 -0.436", "H -2.782 2.284 -1.429", "H 0.977 -0.046 1.719", "H -1.030 -1.445 2.505", "H 0.609 -0.460 4.148", "H 1.179 -4.847 0.549", "H 2.035 -2.678 -0.280", "H 1.892 -1.157 -0.539", "H 0.838 -3.485 1.208", "H -0.964 1.405 1.892", "H -0.587 1.712 3.385", "H 2.683 -1.916 1.481"], "saddle 5": ["Si -1.114 -0.922 -1.413", "O 0.371 -0.382 -0.986", "Ge 1.125 1.272 -0.440", "O 0.832 2.178 -2.069", "Si 0.712 1.868 -3.665", "O -0.662 2.007 0.207", "Si -1.693 3.015 -0.623", "Si 0.354 -2.144 2.327", "O 2.975 -2.972 2.470", "O 1.775 -3.162 1.670", "O 2.390 -2.288 -0.866", "O -1.167 1.380 2.477", "O -1.069 -1.103 2.761", "H -2.120 -0.725 -0.338", "H -1.027 -2.373 -1.719", "H -1.614 -0.224 -2.629", "H 1.647 2.744 -4.425", "H -0.664 2.140 -4.161", "H 1.046 0.455 -3.992", "H -2.828 3.295 0.294", "H -1.037 4.294 -0.977", "H -2.214 2.364 -1.845", "H 1.196 -0.916 2.266", "H -0.360 -2.769 1.172", "H 0.362 -2.881 3.624", "H -0.907 1.697 1.340", "H 2.201 -2.656 0.031", "H 1.695 -1.601 -0.975", "H -0.498 1.759 3.069", "H -1.938 -1.531 2.720", "H -1.125 0.336 2.591", "H 3.356 -2.153 2.105"], "intermediate 5": ["Si -1.137 -0.921 -1.410", "O 0.362 -0.413 -0.984", "Ge 1.164 1.211 -0.462", "O 0.837 2.133 -2.064", "Si 0.717 1.854 -3.668", "O -0.681 2.012 0.185", "Si -1.658 3.094 -0.648", "Si 0.380 -2.175 2.346", "O 3.057 -2.867 2.416", "O 1.842 -3.138 1.663", "O 2.367 -2.354 -0.905", "O -1.304 1.356 2.519", "O -1.064 -1.204 2.799", "H -2.114 -0.770 -0.302", "H -1.064 -2.356 -1.787", "H -1.653 -0.157 -2.578", "H 1.709 2.686 -4.404", "H -0.638 2.214 -4.165", "H 0.971 0.429 -4.008", "H -2.780 3.410 0.269", "H -0.909 4.328 -0.965", "H -2.179 2.467 -1.878", "H 1.178 -0.918 2.243", "H -0.317 -2.855 1.208", "H 0.470 -2.904 3.646", "H -0.933 1.743 1.169", "H 2.206 -2.687 0.013", "H 1.679 -1.663 -1.012", "H -0.706 1.758 3.167", "H -1.899 -1.693 2.840", "H -1.211 0.352 2.638", "H 3.307 -1.973 2.118"], "saddle 6": ["Si -2.640 1.369 3.127", "O -1.582 1.898 2.011", "Ge 0.152 1.610 1.335", "O -0.449 1.878 -0.453", "Si -1.928 2.321 -1.013", "O -0.088 -0.419 1.221", "Si -1.282 -1.311 0.489", "Si 2.274 -0.379 -1.390", "O 3.522 -2.824 -0.582", "O 3.373 -1.443 -0.151", "O 1.930 -1.565 1.896", "O -0.551 -0.482 -3.887", "O 1.295 0.739 -2.333", "H -3.958 1.076 2.502", "H -2.859 2.404 4.176", "H -2.168 0.130 3.806", "H -2.349 3.651 -0.499", "H -2.993 1.339 -0.682", "H -1.838 2.411 -2.495", "H -1.408 -0.996 -0.952", "H -0.932 -2.744 0.650", "H -2.584 -1.045 1.146", "H 3.299 -0.590 -2.446", "H 1.257 -1.462 -1.278", "H 2.513 0.587 -0.274", "H 0.146 -0.038 -3.332", "H 2.590 -1.528 1.071", "H 2.350 -1.078 2.624", "H -1.140 -0.895 -3.238", "H 0.934 -0.996 1.588", "H 0.675 1.221 -1.740", "H 4.441 -2.840 -0.901"], "intermediate 6": ["Si 0.723 4.289 -0.094", "O 0.378 2.709 -0.235", "Ge -0.641 1.402 0.687", "O -1.220 0.623 -0.969", "Si -0.866 1.071 -2.506", "O 0.905 0.241 0.880", "Si 2.459 0.569 0.457", "Si 0.973 -2.845 -1.118", "O -0.377 -2.369 2.502", "O 0.518 -1.335 2.955", "O -2.639 -1.599 -0.411", "O -2.755 -1.199 2.282", "O -0.278 -3.114 -0.069", "H 2.193 4.514 -0.169", "H 0.244 4.854 1.200", "H 0.092 5.077 -1.190", "H -1.359 2.438 -2.824", "H 0.585 1.021 -2.818", "H -1.556 0.121 -3.422", "H 2.656 0.623 -1.014", "H 2.954 1.843 1.043", "H 3.314 -0.525 0.991", "H 0.744 -1.624 -1.925", "H 1.037 -4.011 -2.032", "H 2.254 -2.712 -0.383", "H -1.277 -1.922 2.511", "H 0.666 -0.771 2.134", "H -1.908 -2.251 -0.378", "H -2.635 -0.245 2.416", "H -2.176 -0.761 -0.672", "H -2.800 -1.307 1.294", "H -0.209 -2.806 0.875"], "saddle 7": ["Si 2.500 -1.238 -1.207", "O 1.173 -0.280 -1.122", "Ge 0.644 0.882 0.282", "O -0.314 2.046 -0.832", "Si 0.159 2.794 -2.208", "O -0.911 -0.091 0.752", "Si -1.067 -1.389 1.748", "Si -3.498 1.677 -1.341", "O 2.887 -1.355 2.653", "O 2.014 -0.209 1.816", "O 1.413 -1.620 4.965", "O -0.986 -1.060 -2.694", "O -2.906 0.182 -0.961", "H 3.746 -0.493 -0.888", "H 2.414 -2.404 -0.286", "H 2.608 -1.757 -2.596", "H -0.545 4.097 -2.327", "H 1.626 3.057 -2.201", "H -0.145 1.991 -3.420", "H -0.065 -2.442 1.443", "H -2.428 -1.952 1.559", "H -0.917 -1.000 3.175", "H -4.931 1.489 -1.678", "H -2.826 2.261 -2.528", "H -3.381 2.615 -0.198", "H 2.771 -2.077 2.010", "H 2.650 0.523 1.929", "H 1.916 -1.549 4.118", "H -0.213 -0.773 -2.157", "H 0.505 -1.387 4.722", "H -1.747 -0.675 -2.217", "H -2.146 0.135 -0.312"]}, "notes_on_the_results": {"doubts": ["For saddle 1: the surface is so flat that the vibrations don't confirm it as a saddle.", "Another path's highest level is nearly as low, and its barrier differs by over 10 kJ/mol. Which of the two is taken is uncertain."]}, "run_times": ["search by a learned potential (OrbMol-v2) plus a model of solvation, 3 runs (32 atoms): 368 to 768 s each on 32 vCPUs (AMD EPYC).", "convergence of saddles, with the descents to their ends, by B3LYP-D4 in C-PCM water, in PySCF, 14 runs (32 atoms): 232 to 1,720 s each on 16 vCPUs (AMD EPYC, Intel Xeon).", "relaxation of the lowest candidates by B3LYP-D4 in C-PCM water, in PySCF, 8 runs (32 atoms): 527 to 1,090 s each on 16 vCPUs (AMD EPYC, Intel Xeon).", "vibrations by B3LYP-D4 in C-PCM water, in PySCF, 17 runs (32 atoms): 909 to 1,924 s each on 32 vCPUs (AMD EPYC, Intel Xeon).", "def2-TZVPD single points in PySCF, in four functionals in SMD water, and in ωB97M-V also in C-PCM and a vacuum, 22 runs (32 atoms): 859 to 1,372 s each on 8 vCPUs (AMD EPYC, Intel Xeon).", "search by a learned potential (OrbMol-v2) plus a model of solvation, 4 runs (12 to 21 atoms): 128 to 339 s each on 16 vCPUs (AMD EPYC, Intel Xeon).", "relaxation of the lowest candidates by B3LYP-D4 in C-PCM water, in PySCF, 2 runs (20 to 21 atoms): 308 to 391 s each on 8 vCPUs (AMD EPYC).", "vibrations by B3LYP-D4 in C-PCM water, in PySCF, 2 runs (20 to 21 atoms): 484 to 578 s each on 16 vCPUs (AMD EPYC, Intel Xeon).", "relaxation of the lowest candidates by B3LYP-D4 in C-PCM water, in PySCF, 4 runs (3 to 12 atoms): 17 to 139 s each on 4 vCPUs (AMD EPYC).", "vibrations by B3LYP-D4 in C-PCM water, in PySCF, 4 runs (3 to 12 atoms): 7 to 170 s each on 4 vCPUs (AMD EPYC).", "search by a learned potential (OrbMol-v2) plus a model of solvation, with no result as it stopped with an error: 42 s on 16 vCPUs (Intel Xeon).", "def2-TZVPD single points in PySCF, in four functionals in SMD water, and in ωB97M-V also in C-PCM and a vacuum, 6 runs (3 to 21 atoms): 18 to 504 s each on 4 vCPUs (AMD EPYC, Intel Xeon).", "search by a learned potential (OrbMol-v2) plus a model of solvation, 2 runs (3 to 4 atoms): 10 to 60 s each on 4 vCPUs (AMD EPYC)."]}